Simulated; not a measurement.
{"formula": "CaLa2Au2", "space_group": "P4/mbm", "property": "plasma frequency and Fermi velocity", "method": {"name": "r²SCAN", "program": "The DFT code and BoltzTraP2 26.3.1", "known_error": "In our tests on 28 metals, its plasma frequencies missed the measured ones by 13% in the median and were mostly too high, most of all in the magnets Fe and FeSn, at 1.7 and 2.6 times the measured."}, "notes": ["BoltzTraP2 interpolated the bands from 1248 irreducible k-points. The sums over the Fermi surface are at 300 K, without spin–orbit coupling. The plasma frequency is Drude's, unscreened. All electrons are taken to have one mean free path λ, which isn't calculated. Correlations that make electrons heavier are left out."], "structure": {"cell": {"a": 8.48, "c": 4.03}, "sites": [["Ca", "2a", 0, 0, 0], ["La", "4h", 0.1603, 0.6603, 0.5], ["Au", "4g", 0.3645, 0.8645, 0]], "relaxed_in": "r²SCAN", "starting_structure": "a calculated one from the Open Quantum Materials Database"}, "values": {"plasma_frequency_eV": 2.96, "rms_fermi_velocity_1e5_m_per_s": 2.77, "resistivity_times_mean_free_path_1e-16_ohm_m2": 17.5, "lowest_plasma_frequency_eV": 2.94, "highest_plasma_frequency_eV": 2.98, "resistivity_times_mean_free_path_along_best_axis_1e-16_ohm_m2": 17.5, "resistivity_times_mean_free_path_along_worst_axis_1e-16_ohm_m2": 17.7}, "ground_state": {"method": "r²SCAN", "program": "dft", "energy_above_hull_meV_per_atom": 6, "magnetic_order": "none"}, "notes_on_the_results": {"notes": ["The plasma frequency is 2.94 eV in the ab plane and 2.98 along c, with a root mean square of 2.96. On their own k-mesh, these sums have 1.26 states per eV and atom at the Fermi level.", "The resistivity times λ is 17.5 × 10⁻¹⁶ Ω m² in the ab plane and 17.7 along c, with a harmonic mean of 17.5."]}, "run_times": {"this_property": ["r²SCAN single point with band energies (10 atoms, 160 k-points, bands at 40 k-points): 27 s on 4 vCPUs (AMD EPYC).", "r²SCAN single point with band energies, 10 runs (10 atoms, 160 k-points): from 12 s (bands at 195 k-points) to 31 s (bands at 320 k-points) on 16 vCPUs (AMD EPYC), summing to 3.6 min.", "BoltzTraP2, band interpolation and Boltzmann transport, 5 runs (10 atoms, 10 bands): from 3 s (40 irreducible k-points) to 15 s (1,248 irreducible k-points) on 4 vCPUs (AMD EPYC), summing to 34 s.", "Together these used 62 vCPU-minutes."]}}